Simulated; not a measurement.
{"formula": "TlGdSe2", "space_group": "R-3m", "property": "vacancy", "of": {"defect": "Se vacancy", "charge": 0}, "method": {"name": "r²SCAN+rVV10 supercell, relaxed in a fixed cell", "program": "dft", "known_error": "In 25 pure metals the vacancy's energy was 0.3 eV from the measured one on average and up to 1.1 eV off, and five vacancies other than O's in compounds with a gap were 0.2 to 1.1 eV too low; no alloy or metallic compound was checked, and of magnetic compounds only two oxides, whose O vacancies were 0.3 and 0.9 eV too high."}, "notes": ["It is in an antiferromagnetic supercell of 64 atoms that repeats every 11.1 Å.", "In the compound the chemical potential of Se is at most its element's, and wherever it is lower, the vacancy costs less by as much.", "Only the neutral defect was calculated, though in a crystal with a gap a charged one may cost less.", "The values leave out spin–orbit coupling.", "The remaining notes are on the crystal's structure and ground state.", "The gap in r²SCAN+rVV10 is typically 20 to 30% too narrow, by our tests.", "r²SCAN+rVV10 can choose the wrong magnetic order, or give one to a crystal that really has none."], "caution": "The crystal's structure or ground state is in some doubt; see the notes after the results.", "structure": {"cell": {"a": 4.182, "c": 23.038}, "sites": [["Tl", "3a", 0, 0, 0], ["Gd", "3b", 0, 0, 0.5], ["Se", "6c", 0, 0, 0.236]], "relaxed_in": "r²SCAN+rVV10", "starting_structure": "a calculated one from the Materials Project"}, "values": {"formation_energy_with_its_atom_put_in_its_element_eV": 4.4, "the_same_with_no_atom_moved_eV": 4.59, "element_as": "trigonal Se (space group P3_121)", "change_of_net_moment_muB": 0.0}, "ground_state": {"method": "r²SCAN+rVV10", "program": "dft", "energy_above_hull_meV_per_atom": 0, "magnetic_order": "antiferromagnetic"}, "notes_on_the_results": {"notes": ["Relaxing moves the nearest atoms: 3 Gd by 0.09 Å outwards; 3 Tl by 0.35 Å inwards.", "The crystal's gap in r²SCAN+rVV10 is 1.46 eV, and the vacancy leaves 2.0 electrons in it, about 0.7 eV above the valence band.", "A learned potential (PET-OMat) gave DFT its first guess, and found no other low minimum by pushing the atoms around this vacancy. From the undistorted crystal, DFT reached the same energy.", "The remaining notes are on the crystal's structure and ground state.", "In rougher runs, whose k-points may differ, another magnetic order lies only 0.5 meV per Gd above the one that is given, and has a gap in r²SCAN+rVV10 that is about 0.5 eV wider."]}, "run_times": {"this_property": ["The learned potential PET-OMat, relaxations of a supercell with a vacancy (63 atoms, 1 defect position): 28 s on 16 vCPUs (Intel Xeon).", "r²SCAN+rVV10 relaxation in a fixed cell, 3 runs (4 k-points, spin-polarised): from 72 s (64 atoms, 5 steps) to 1.9 min (63 atoms, 6 steps) on 16 vCPUs (AMD EPYC), summing to 4.5 min.", "r²SCAN+rVV10 single point, 3 runs (spin-polarised): from 11 s (8 atoms, 96 k-points) to 2.5 min (63 atoms, 12 k-points) on 16 vCPUs (AMD EPYC), summing to 3.8 min.", "r²SCAN+rVV10 single point (8 atoms, 32 k-points, spin-polarised): 18 s on 4 vCPUs (Intel Xeon).", "Together these used 2.4 vCPU-hours.", "Its runs, timed or not, include those on the perfect crystal, but not any shared ones behind its element's energy."]}}